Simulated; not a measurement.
{"series": "Responses to fields and strains: Fluorite oxides with 2 Gd on cation sites, 1 Si on cation sites and 1 anion vacancy, in a cell of 32 formula units, stress-free", "what_changes": "the host", "about": "These values are gathered from the members' own records, and the series may have further members that aren't given here. A pair of members is compared in the methods that have both. The methods disagree on it if two put it in opposite orders, each by more than any stated margin, and it's otherwise too close to tell if one is within that margin. Signs are counted likewise. A percentage is null where the mean size is within the margin. Agreement between methods doesn't show that they're right.", "quantities": [{"quantity": "the polar phase's mean static permittivity", "methods_and_checks": ["DFT, for one domain at 0 K, from structures that the learned potential PET-MAD proposed. Each functional has its own relaxations. Against measurements, the static permittivity of stress-free cells in r²SCAN+rVV10 had errors of −31 to +145% (8 values) in HfO2 and its alloys and −11 to +27% (6 values) in ZrO2 and its alloys."], "members": [{"member": "Hf0.5Zr0.5O2", "r²SCAN+rVV10": 24.5, "r²SCAN": 25.0, "PBEsol": 25.8, "LDA": 24.6, "HSE06": 23.6}, {"member": "HfO2", "r²SCAN+rVV10": 22.0, "r²SCAN": 22.3, "PBEsol": 23.2, "LDA": 22.7, "HSE06": 21.5}, {"member": "ZrO2", "r²SCAN+rVV10": 27.5, "r²SCAN": 28.0, "PBEsol": 28.7, "LDA": 27.5, "HSE06": 26.4}], "agreement": {"margin": 0.3, "all methods": {"on_each_member's_sign": {"agree": 3, "disagree": 0}, "on_each_pair's_order": {"agree": 3, "disagree": 0}}, "r²SCAN against r²SCAN+rVV10": {"on_each_member's_sign": {"agree": 3, "disagree": 0}, "on_each_pair's_order": {"agree": 3, "disagree": 0}, "mean_difference": 0.433, "mean_absolute_difference_as_percent_of_the_mean_size": 1.8, "mean_absolute_difference_in_changes_between_members_as_percent_of_their_mean_size": 3.6}, "PBEsol against r²SCAN+rVV10": {"on_each_member's_sign": {"agree": 3, "disagree": 0}, "on_each_pair's_order": {"agree": 3, "disagree": 0}, "mean_difference": 1.23, "mean_absolute_difference_as_percent_of_the_mean_size": 5.0, "mean_absolute_difference_in_changes_between_members_as_percent_of_their_mean_size": 1.8}, "LDA against r²SCAN+rVV10": {"on_each_member's_sign": {"agree": 3, "disagree": 0}, "on_each_pair's_order": {"agree": 3, "disagree": 0}, "mean_difference": 0.267, "mean_absolute_difference_as_percent_of_the_mean_size": 1.1, "mean_absolute_difference_in_changes_between_members_as_percent_of_their_mean_size": 12.7}, "HSE06 against r²SCAN+rVV10": {"on_each_member's_sign": {"agree": 3, "disagree": 0}, "on_each_pair's_order": {"agree": 3, "disagree": 0}, "mean_difference": -0.833, "mean_absolute_difference_as_percent_of_the_mean_size": 3.4, "mean_absolute_difference_in_changes_between_members_as_percent_of_their_mean_size": 10.9}}}, {"quantity": "the polar phase's e33, in C/m²", "methods_and_checks": ["DFT, for one domain at 0 K, from structures that the learned potential PET-MAD proposed. Each functional has its own relaxations. Signs are for an axis along the polarisation, as counted from the fluorite structure. This quantity wasn't checked against measurements in HfO2 or ZrO2."], "members": [{"member": "Hf0.5Zr0.5O2", "r²SCAN+rVV10": -0.76, "r²SCAN": -0.63, "PBEsol": -0.65, "LDA": -0.92, "HSE06": -0.73}, {"member": "HfO2", "r²SCAN+rVV10": -0.81, "r²SCAN": -0.81, "PBEsol": -0.8, "LDA": -0.75, "HSE06": -0.86}, {"member": "ZrO2", "r²SCAN+rVV10": -0.79, "r²SCAN": -0.52, "PBEsol": -0.6, "LDA": -1.06, "HSE06": -0.53}], "agreement": {"margin": 0.015, "all methods": {"on_each_member's_sign": {"agree": 3, "disagree": 0}, "on_each_pair's_order": {"agree": 0, "disagree": 3}}, "r²SCAN against r²SCAN+rVV10": {"on_each_member's_sign": {"agree": 3, "disagree": 0}, "on_each_pair's_order": {"agree": 2, "disagree": 1}, "mean_difference": 0.133, "mean_absolute_difference_as_percent_of_the_mean_size": 16.9, "mean_absolute_difference_in_changes_between_members_as_percent_of_their_mean_size": 540.0}, "PBEsol against r²SCAN+rVV10": {"on_each_member's_sign": {"agree": 3, "disagree": 0}, "on_each_pair's_order": {"agree": 2, "disagree": 1}, "mean_difference": 0.103, "mean_absolute_difference_as_percent_of_the_mean_size": 13.1, "mean_absolute_difference_in_changes_between_members_as_percent_of_their_mean_size": 360.0}, "LDA against r²SCAN+rVV10": {"on_each_member's_sign": {"agree": 3, "disagree": 0}, "on_each_pair's_order": {"agree": 1, "disagree": 2}, "mean_difference": -0.123, "mean_absolute_difference_as_percent_of_the_mean_size": 20.8, "mean_absolute_difference_in_changes_between_members_as_percent_of_their_mean_size": 660.0}, "HSE06 against r²SCAN+rVV10": {"on_each_member's_sign": {"agree": 3, "disagree": 0}, "on_each_pair's_order": {"agree": 2, "disagree": 1}, "mean_difference": 0.08, "mean_absolute_difference_as_percent_of_the_mean_size": 14.4, "mean_absolute_difference_in_changes_between_members_as_percent_of_their_mean_size": 620.0}}}, {"quantity": "the polar phase's d33 with its plane clamped, in pm/V", "methods_and_checks": ["DFT, for one domain at 0 K, from structures that the learned potential PET-MAD proposed. Each functional has its own relaxations. Signs are for an axis along the polarisation, as counted from the fluorite structure. This quantity wasn't checked against measurements in HfO2 or ZrO2."], "members": [{"member": "Hf0.5Zr0.5O2", "r²SCAN+rVV10": -1.81, "r²SCAN": -1.43, "PBEsol": -1.5, "LDA": -2.24, "HSE06": -1.74}, {"member": "HfO2", "r²SCAN+rVV10": -1.9, "r²SCAN": -1.97, "PBEsol": -1.97, "LDA": -1.53, "HSE06": -2.1}, {"member": "ZrO2", "r²SCAN+rVV10": -1.87, "r²SCAN": -1.05, "PBEsol": -1.28, "LDA": -2.61, "HSE06": -1.07}], "agreement": {"margin": 0.05, "all methods": {"on_each_member's_sign": {"agree": 3, "disagree": 0}, "on_each_pair's_order": {"agree": 0, "disagree": 3}}, "r²SCAN against r²SCAN+rVV10": {"on_each_member's_sign": {"agree": 3, "disagree": 0}, "on_each_pair's_order": {"agree": 1, "disagree": 1, "too_close_to_tell": 1}, "mean_difference": 0.377, "mean_absolute_difference_as_percent_of_the_mean_size": 22.8, "mean_absolute_difference_in_changes_between_members_as_percent_of_their_mean_size": 988.9}, "PBEsol against r²SCAN+rVV10": {"on_each_member's_sign": {"agree": 3, "disagree": 0}, "on_each_pair's_order": {"agree": 1, "disagree": 1, "too_close_to_tell": 1}, "mean_difference": 0.277, "mean_absolute_difference_as_percent_of_the_mean_size": 17.4, "mean_absolute_difference_in_changes_between_members_as_percent_of_their_mean_size": 733.3}, "LDA against r²SCAN+rVV10": {"on_each_member's_sign": {"agree": 3, "disagree": 0}, "on_each_pair's_order": {"agree": 1, "disagree": 1, "too_close_to_tell": 1}, "mean_difference": -0.267, "mean_absolute_difference_as_percent_of_the_mean_size": 27.6, "mean_absolute_difference_in_changes_between_members_as_percent_of_their_mean_size": 1233.3}, "HSE06 against r²SCAN+rVV10": {"on_each_member's_sign": {"agree": 3, "disagree": 0}, "on_each_pair's_order": {"agree": 1, "disagree": 1, "too_close_to_tell": 1}, "mean_difference": 0.223, "mean_absolute_difference_as_percent_of_the_mean_size": 19.2, "mean_absolute_difference_in_changes_between_members_as_percent_of_their_mean_size": 1111.1}}}, {"quantity": "the tetragonal phase's mean static permittivity", "methods_and_checks": ["DFT, for one domain at 0 K, from structures that the learned potential PET-MAD proposed. Each functional has its own relaxations. Against measurements, the static permittivity of stress-free cells in r²SCAN+rVV10 had errors of −31 to +145% (8 values) in HfO2 and its alloys and −11 to +27% (6 values) in ZrO2 and its alloys."], "members": [{"member": "Hf0.5Zr0.5O2", "note": "In r²SCAN the tetragonal cell has distorted with the cell's own period, and only 51% of the Hf and Zr that could have eight bonds keep them. That can halve its permittivity. The other methods are in a less distorted form.", "r²SCAN+rVV10": 34.8, "r²SCAN": 29.6, "PBEsol": 36.7, "LDA": 32.3, "HSE06": 36.9}, {"member": "HfO2", "note": "In r²SCAN+rVV10, r²SCAN and HSE06 the tetragonal cell has distorted with the cell's own period, and only 35 to 55% of the Hf and Zr that could have eight bonds keep them. That can halve its permittivity. The other methods are in a less distorted form. In r²SCAN+rVV10 the tetragonal cell would deform if it were wholly free, so its permittivity is only that of a held cell. The other methods weren't tested for that. The tetragonal phase's atoms moved further after its cell was relaxed, which leaves a stress of 1.1 GPa in r²SCAN+rVV10.", "PBEsol": 42.7, "LDA": 35.8, "HSE06": 29.2}, {"member": "ZrO2", "r²SCAN+rVV10": 34.0, "r²SCAN": 36.6, "PBEsol": 36.2, "LDA": 32.5, "HSE06": 35.3}]}, {"quantity": "the monoclinic phase's mean static permittivity", "methods_and_checks": ["DFT, for one domain at 0 K, from structures that the learned potential PET-MAD proposed. Each functional has its own relaxations. Against measurements, the static permittivity of stress-free cells in r²SCAN+rVV10 had errors of −31 to +145% (8 values) in HfO2 and its alloys and −11 to +27% (6 values) in ZrO2 and its alloys."], "members": [{"member": "Hf0.5Zr0.5O2", "r²SCAN+rVV10": 18.3, "r²SCAN": 18.6, "PBEsol": 19.0, "LDA": 18.1, "HSE06": 17.9}, {"member": "HfO2", "r²SCAN+rVV10": 17.4, "r²SCAN": 17.8, "PBEsol": 18.4, "LDA": 17.5, "HSE06": 17.3}, {"member": "ZrO2", "r²SCAN+rVV10": 19.6, "r²SCAN": 20.0, "PBEsol": 20.5, "LDA": 19.3, "HSE06": 19.3}], "agreement": {"margin": 0.2, "all methods": {"on_each_member's_sign": {"agree": 3, "disagree": 0}, "on_each_pair's_order": {"agree": 3, "disagree": 0}}, "r²SCAN against r²SCAN+rVV10": {"on_each_member's_sign": {"agree": 3, "disagree": 0}, "on_each_pair's_order": {"agree": 3, "disagree": 0}, "mean_difference": 0.367, "mean_absolute_difference_as_percent_of_the_mean_size": 2.0, "mean_absolute_difference_in_changes_between_members_as_percent_of_their_mean_size": 4.5}, "PBEsol against r²SCAN+rVV10": {"on_each_member's_sign": {"agree": 3, "disagree": 0}, "on_each_pair's_order": {"agree": 3, "disagree": 0}, "mean_difference": 0.867, "mean_absolute_difference_as_percent_of_the_mean_size": 4.7, "mean_absolute_difference_in_changes_between_members_as_percent_of_their_mean_size": 13.6}, "LDA against r²SCAN+rVV10": {"on_each_member's_sign": {"agree": 3, "disagree": 0}, "on_each_pair's_order": {"agree": 3, "disagree": 0}, "mean_difference": -0.133, "mean_absolute_difference_as_percent_of_the_mean_size": 1.1, "mean_absolute_difference_in_changes_between_members_as_percent_of_their_mean_size": 18.2}, "HSE06 against r²SCAN+rVV10": {"on_each_member's_sign": {"agree": 3, "disagree": 0}, "on_each_pair's_order": {"agree": 3, "disagree": 0}, "mean_difference": -0.267, "mean_absolute_difference_as_percent_of_the_mean_size": 1.4, "mean_absolute_difference_in_changes_between_members_as_percent_of_their_mean_size": 13.6}}}]}